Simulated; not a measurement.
{"formula": "Ta4CoGe", "space_group": "P4/mcc", "property": "orbital make-up of the electronic states", "method": {"name": "r²SCAN, with Löwdin's projections of the states", "program": "our DFT code", "known_error": "In our tests on 61 crystals, our DFT code and VASP agreed within 0.05 eV on a centre and 1 point on a share nine times in ten, but another choice of orbitals often changes a share by 10 to 60% of itself, and typically moves a centre by 0.1 eV, or by 0.3 for an early metal's d and 0.7 for a metal's p."}, "notes": ["Our DFT code projects the states on free atoms' orbitals, made orthogonal by Löwdin's method, and our own script averages over energy, so counts and shares are approximate.", "A shell's centre is the mean energy of the middle 80% of its filled states, over all its element's atoms, and its marks are the means around their 10% and 90% points. Its count includes its share of the bonds, so a formally empty shell has one too.", "Energies are from the Fermi level, and states are counted down to −12 eV, or −17 for Ta 5d, Ge 4s and Ge 4p. A shell may have gaps between its marks, so its centre is a mean and needn't be a level. Weight in a distant band can pull a mark far out, and the centre too.", "Densities of states are of both spins, and are converged to about 5%, except beside narrow peaks and in dips. Those at the Fermi level are averaged over about 0.1 eV, so beside a steep edge they take in its tail.", "The rest of the states lies in shells that aren't named, such as most elements' outer s, or in no orbital, as between the atoms. Most metals' empty p shells aren't projected on, so their neighbours' counts and shares take in part of that weight.", "These states are calculated without spin–orbit coupling, which would split Ta 5d.", "The remaining notes are on the crystal's structure and ground state.", "r²SCAN puts the magnetic metals Cr, Fe and Co too low in energy beside many of their compounds, so one that has been made can seem unstable, most of all where that element is among its competing phases."], "caution": "The crystal's structure or ground state is in some doubt; see the notes after the results.", "structure": {"cell": {"a": 6.211, "c": 5.022}, "sites": [["Ta", "8m", 0.1466, 0.3284, 0], ["Co", "2a", 0, 0, 0.25], ["Ge", "2c", 0.5, 0.5, 0.25]], "relaxed_in": "r²SCAN", "starting_structure": "a calculated one, made by putting other elements into a structure from the Materials Project or the Crystallography Open Database and relaxing it with the learned potential PET-OMat"}, "values": {"filled_shells": {"Ta 5d": {"electrons_per_atom": 4.0, "centre_eV": -2.29, "lower_mark_eV": -4.8, "upper_mark_eV": -0.5}, "Co 3d": {"electrons_per_atom": 7.8, "centre_eV": -2.37, "lower_mark_eV": -3.8, "upper_mark_eV": -0.8}, "Ge 4s": {"electrons_per_atom": 1.2, "centre_eV": -9.88, "lower_mark_eV": -12.3, "upper_mark_eV": -4.1}, "Ge 4p": {"electrons_per_atom": 3.0, "centre_eV": -4.25, "lower_mark_eV": -8.4, "upper_mark_eV": -1.6}}, "states_at_the_fermi_level_per_eV_per_atom": 0.59, "mean_states_per_eV_per_atom_in_ranges_from_the_fermi_level": {"−1.5 to 0 eV": 0.94, "−0.3 to 0 eV": 0.75, "0 to 0.3 eV": 0.59, "0 to 1.5 eV": 0.62}, "shares_at_the_fermi_level_percent": {"Ta 5d": 75, "Co 3d": 14, "Ge 4p": 1, "the rest": 9}, "states_at_the_fermi_level_per_eV_per_atom_of_its_element": {"Ta 5d": 0.67, "Co 3d": 0.5, "Ge 4s": 0.013, "Ge 4p": 0.049}}, "ground_state": {"method": "r²SCAN", "program": "our DFT code", "energy_above_hull_meV_per_atom": 32, "magnetic_order": "none"}, "notes_on_the_results": {"notes": ["Within 1.5 eV of the Fermi level the density of states, per eV and atom and averaged over about 0.1 eV, is highest (1.31) at −1.15 eV. Within 1.5 eV of the Fermi level it is lowest (0.39) at +0.35 eV.", "The remaining notes are on the crystal's structure and ground state.", "The crystal lies 32 meV per atom above another structure of this formula, one from our own calculations in space group P4/nbm."]}, "run_times": {"this_property": ["Our DFT code, r²SCAN single point with density of states (12 atoms, 252 k-points, 1,573-point k-mesh for the density of states): 20 s on 16 vCPUs (AMD EPYC)."]}}